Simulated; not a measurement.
{"formula": "Cs4RbBr5", "space_group": "Immm", "property": "effective masses", "method": {"name": "r²SCAN+rVV10 without spin–orbit coupling or phonons, as the bare bands' conductivity masses, averaged over each edge's carriers at 300 K", "program": "The DFT code and BoltzTraP2 26.3.1", "known_error": "We have no test on bands as narrow as its holes', whose masses depend strongly on the functional, and whose real carriers often hop as small polarons, while in our tests the electrons' masses of 12 semiconductors were 8% off HSE06's."}, "notes": ["A carrier's mass is the harmonic mean over directions.", "The distance to the next band is the least at one k-point, among the states within 0.1 eV of the edge.", "The remaining notes are on the crystal's structure and ground state.", "The gap of a halide in r²SCAN+rVV10 is typically 25 to 35% too narrow, by our tests."], "values": {"electron_mass_mₑ": 0.39, "electron_masses_by_direction_mₑ": {"along a": 0.38, "along b": 0.39, "along c": 0.39}, "electron_density_of_states_mass_mₑ": 0.38, "effective_density_of_conduction_states_at_300_K_per_cm3": 5.9e+18, "conduction_bottom_at": "Γ", "distance_to_the_next_conduction_band_eV": 0.65, "hole_mass_mₑ": 5.0, "hole_masses_by_direction_mₑ": {"along b": 3.2, "along a": 6.8, "along c": 7.2}, "hole_density_of_states_mass_mₑ": 14, "effective_density_of_valence_states_at_300_K_per_cm3": 1.3e+21, "valence_top_at": "Γ", "distance_to_the_next_valence_band_eV": 0.0}, "structure": {"cell": {"a": 5.04, "b": 7.158, "c": 25.332}, "sites": [["Cs", "4i", 0, 0, 0.1964], ["Cs", "4i", 0, 0, 0.4002], ["Rb", "2a", 0, 0, 0], ["Br", "2d", 0.5, 0, 0.5], ["Br", "4j", 0.5, 0, 0.0933], ["Br", "4j", 0.5, 0, 0.2979]], "relaxed_in": "r²SCAN+rVV10", "starting_structure": "a calculated one from the Alexandria database"}, "ground_state": {"method": "r²SCAN+rVV10", "program": "dft", "energy_above_hull_meV_per_atom": 38, "magnetic_order": "none"}, "run_times": {"this_property": ["r²SCAN+rVV10 single point with band energies, 5 runs (10 atoms, 25 k-points): from 7 s (bands at 32 k-points) to 19 s (bands at 320 k-points) on 16 vCPUs, summing to 64 s.", "r²SCAN+rVV10 single point with band energies (10 atoms, 25 k-points, bands at 27 k-points): 12 s on 4 vCPUs (AMD EPYC).", "BoltzTraP2, band interpolation and Boltzmann transport (10 atoms, 15 bands, 462 irreducible k-points): 13 s on 4 vCPUs (Intel Xeon).", "Together these used 19 vCPU-minutes."]}}